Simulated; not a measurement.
{"formula": "Ca2NiRhZn", "space_group": "Imm2", "property": "orbital make-up of the electronic states", "method": {"name": "r²SCAN, with Löwdin's projections of the states", "program": "our DFT code", "known_error": "In our tests on 61 crystals, our DFT code and VASP agreed within 0.05 eV on a centre and 1 point on a share nine times in ten, but another choice of orbitals often changes a share by 10 to 60% of itself, and typically moves a centre by 0.1 eV, or by 0.3 for an early metal's d and 0.7 for a metal's p."}, "notes": ["Our DFT code projects the states on free atoms' orbitals, made orthogonal by Löwdin's method, and our own script averages over energy, so counts and shares are approximate.", "A shell's centre is the mean energy of the middle 80% of its filled states, over all its element's atoms, and its marks are the means around their 10% and 90% points. Its count includes its share of the bonds, so a formally empty shell has one too.", "In our tests against measurement (in arXiv:1505.05245 and arXiv:2007.11150), r²SCAN put the d states of Zn and Cd 1.6 to 3.2 eV too high.", "Energies are from the Fermi level, and states are counted down to −12 eV, or −17 for Zn 3d. A shell may have gaps between its marks, so its centre is a mean and needn't be a level. Weight in a distant band can pull a mark far out, and the centre too.", "Densities of states are of both spins, and are converged to about 5%, except beside narrow peaks and in dips. Those at the Fermi level are averaged over about 0.1 eV, so beside a steep edge they take in its tail.", "The rest of the states lies in shells that aren't named, such as most elements' outer s, or in no orbital, as between the atoms. Most metals' empty p shells aren't projected on, so their neighbours' counts and shares take in part of that weight.", "The empty d shell of Ca is projected on for the shares, and not for the counts.", "The d shell of Ca is wide enough to take in part of the neighbours' states, so its weight at the Fermi level can be too high."], "structure": {"cell": {"a": 4.119, "b": 8.709, "c": 5.423}, "sites": [["Ca", "4d", 0, 0.2994, 0], ["Ni", "2a", 0, 0, 0.2561], ["Rh", "2a", 0, 0, 0.7249], ["Zn", "2b", 0, 0.5, 0.502]], "relaxed_in": "r²SCAN", "starting_structure": "a calculated one from the Open Quantum Materials Database"}, "values": {"filled_shells": {"Ni 3d": {"electrons_per_atom": 9.1, "centre_eV": -1.37, "lower_mark_eV": -2.4, "upper_mark_eV": -0.6}, "Rh 4d": {"electrons_per_atom": 8.9, "centre_eV": -2.02, "lower_mark_eV": -3.0, "upper_mark_eV": -0.9}, "Zn 3d": {"electrons_per_atom": 10.0, "centre_eV": -7.14, "lower_mark_eV": -7.2, "upper_mark_eV": -7.1}}, "states_at_the_fermi_level_per_eV_per_atom": 0.42, "mean_states_per_eV_per_atom_in_ranges_from_the_fermi_level": {"−1.5 to 0 eV": 1.35, "−0.3 to 0 eV": 0.43, "0 to 0.3 eV": 0.43, "0 to 1.5 eV": 0.51}, "shares_at_the_fermi_level_percent": {"Ni 3d": 22, "Ca 3d": 20, "Rh 4d": 20, "Zn 3d": 1, "the rest": 37}, "states_at_the_fermi_level_per_eV_per_atom_of_its_element": {"Ca 3d": 0.21, "Ni 3d": 0.47, "Rh 4d": 0.42, "Zn 3d": 0.014}}, "ground_state": {"method": "r²SCAN", "program": "our DFT code", "energy_above_hull_meV_per_atom": 0, "magnetic_order": "none"}, "notes_on_the_results": {"notes": ["Within 1.5 eV of the Fermi level the density of states, per eV and atom and averaged over about 0.1 eV, is highest (3.30) at −1.30 eV. It stays above half of that from −1.53 to −1.12 eV, which reaches beyond those 1.5 eV. Within 1.5 eV of the Fermi level it is lowest (0.42) at −0.10 eV."]}, "run_times": {"this_property": ["Our DFT code, r²SCAN single point with density of states, 2 runs (5 atoms, 10×10×10 k-mesh, 18×18×18 k-mesh for the density of states): 38 to 56 s each on 16 vCPUs (AMD EPYC).", "Of these, the runs added for the analysis of the shells (methods run: r²SCAN) used 15 vCPU-minutes.", "Of these, the runs added for the analysis of the Fermi level (methods run: r²SCAN) used 10 vCPU-minutes.", "A calculation may also rest on runs that weren't added for it."]}}